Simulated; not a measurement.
{"formula": "K2GeBr4", "space_group": "Fdd2", "property": "spin–orbit splittings at the band edges", "method": {"name": "r²SCAN with spin–orbit coupling", "program": "dft", "known_error": "In our tests on 11 semiconductors with no atom heavier than tellurium, r²SCAN's split-off energies were typically 5% under the measured ones (in Carrier and Wei, arXiv:cond-mat/0403409), while its gaps are usually too narrow, and its spin splittings have had only one test against measurement (Sakano et al., arXiv:1205.3005)."}, "notes": ["The bands, and so the gap, were made self-consistent with spin–orbit coupling, with no atom moved.", "Coordinates of k are in the reciprocal axes of the conventional cell.", "The remaining notes are on the crystal's structure and ground state.", "The gap of a halide in r²SCAN+rVV10 is typically 25 to 35% too narrow, by our tests."], "caution": "The crystal's structure or ground state is in some doubt; see the notes after the results.", "structure": {"cell": {"a": 14.421, "b": 12.462, "c": 10.461}, "sites": [["K", "16b", 0.0373, 0.193, 0], ["Ge", "8a", 0, 0, 0.3018], ["Br", "16b", 0.1053, 0.2004, 0.2942], ["Br", "16b", 0.1186, 0.4294, 0.9552]], "relaxed_in": "r²SCAN+rVV10", "starting_structure": "a calculated one from the Alexandria database"}, "values": {"r²SCAN_gap_without_the_coupling_eV": 3.61, "r²SCAN_gap_with_the_coupling_eV": 3.53, "valence_top_at": "near k = (0.02, 0.52, 0.23)", "conduction_bottom_at": "near k = (0.71, 0, 0)", "valence_spin_splitting_meV": 68, "conduction_spin_splitting_meV": 35}, "ground_state": {"method": "r²SCAN+rVV10", "program": "dft", "energy_above_hull_meV_per_atom": 41, "magnetic_order": "none"}, "notes_on_the_results": {"notes": ["Without the coupling, neither edge is a threefold level that lies clear of the other bands, so no split-off energy is given.", "Spins at the valence edge: the band's two branches lie 68 meV apart, with their spins along [1 0 0]. The edge is a valley away from the k-points at which time reversal makes them meet, so it has no linear coefficient. Of such points the band comes nearest to the edge at the zone-boundary point k = (0.5, 0.5, 0.5), 54 meV lower, near which its branches part by 2αk, with α of 0.23 eV Å along [3 0 2], 0.08 roughly along [1 −3 −2], and next to nothing at right angles to both.", "Spins at the conduction edge: the band's two branches lie 35 meV apart. The edge lies 0.127 Å⁻¹ from the zone-boundary point k = (1, 0, 0), where time reversal makes them meet, and 68 meV lower than the band there. That is more than the splitting, so the edge has been moved by something else, and no linear coefficient describes it. Close to that point the band's branches part by 2αk, with α of 1.07 eV Å along [1 0 0] and next to nothing across it, which doesn't count as the edge's.", "The remaining notes are on the crystal's structure and ground state.", "The crystal's relaxation moved far from the starting structure."]}, "run_times": {"this_property": ["r²SCAN single point, 2 runs (14 atoms): 12 s (3×3×3 k-mesh) and 37 s (105 k-points) on 4 vCPUs (Intel Xeon).", "r²SCAN single point with band energies (14 atoms, 3×3×3 k-mesh, bands at 51 k-points): 12 s on 16 vCPUs (Intel Xeon).", "r²SCAN single point with band energies (14 atoms, 3×3×3 k-mesh, bands at 24 k-points): 27 s on 4 vCPUs (Intel Xeon).", "r²SCAN+SOC single point with band energies (14 atoms, 3×3×3 k-mesh, with a search for the band edges over many further k-points): 28 s on 16 vCPUs (AMD EPYC).", "Together these used 16 vCPU-minutes."]}}